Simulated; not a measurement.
{"formula": "Sr2AgAuBi2", "space_group": "P-6m2", "property": "electric field gradients and quadrupole couplings", "method": {"name": "r²SCAN+rVV10", "program": "dft", "known_error": "These runs use's own PAW data, which differ from the ground state's."}, "notes": ["Spin–orbit coupling is left out, which can move the gradients at and beside Au and Bi. In our tests it moved some heavy elements' by next to nothing, and Bi's in Bi₂Se₃ by over half."], "caution": "Some of these results are doubtful; see the notes after them.", "values": {"sites": {"Sr": {"Vzz_1e21_V_per_m2": 0.47, "asymmetry": 0.0, "isotope": "87Sr", "quadrupole_coupling_size_MHz": 3.49, "highest_NQR_line_MHz": 0.582}, "Ag": {"Vzz_1e21_V_per_m2": 13.5, "asymmetry": 0.0}, "Au": {"Vzz_1e21_V_per_m2": 28.4, "asymmetry": 0.0, "isotope": "197Au", "quadrupole_coupling_size_MHz": 376, "highest_NQR_line_MHz": 188}, "Bi1": {"Vzz_1e21_V_per_m2": -57.4, "asymmetry": 0.0, "Vzz_axis": "along c", "isotope": "209Bi", "quadrupole_coupling_size_MHz": 586, "highest_NQR_line_MHz": 97.7}, "Bi2": {"Vzz_1e21_V_per_m2": -31.9, "asymmetry": 0.0, "Vzz_axis": "along c", "isotope": "209Bi", "quadrupole_coupling_size_MHz": 325, "highest_NQR_line_MHz": 54.2}}}, "structure": {"cell": {"a": 4.852, "c": 8.656}, "sites": [["Sr", "2g", 0, 0, 0.2511], ["Ag", "1c", "1/3", "2/3", 0], ["Au", "1f", "2/3", "1/3", 0.5], ["Bi", "1d", "1/3", "2/3", 0.5], ["Bi", "1e", "2/3", "1/3", 0]], "relaxed_in": "r²SCAN+rVV10", "starting_structure": "a calculated one from the Open Quantum Materials Database"}, "ground_state": {"method": "r²SCAN+rVV10", "program": "dft", "energy_above_hull_meV_per_atom": 1, "magnetic_order": "none"}, "notes_on_the_results": {"notes": ["The gradients are for atoms at rest. Vzz is the tensor's principal value of largest size. A coupling is the size of eQVzz/h, for the isotope's tabulated quadrupole moment Q (Stone, IAEA, INDC(NDS)-0833, 2021, and for Bi arXiv:2503.19488). A site's number counts its element's sites in the structure's order.", "By Löwdin's projections in the DFT code, Bi1's p orbital along the axis of Vzz holds 1.46 electrons, and the two across it 1.20 each on average; Bi2's p orbital along the axis of Vzz holds 1.45 electrons, and the two across it 1.30 each on average. These counts move charge from anions to cations, so they compare only between sites with like neighbours, and to about 0.03 electron. In our tests such counts followed large changes of a gradient, but not always those of about 10%.", "The gradient at Au is less sure than the known error says. Those of linear gold(I) were 11 to 38% too small, and those of square-planar gold(III) up to 1.9 mm/s off, most of all where the measured one is near zero.", "At Sr, Ag and Au, a coarser mesh of k-points may change the gradient by up to a quarter, or by 0.04 × 10²¹ V/m² where it is small."]}, "run_times": {"this_property": ["r²SCAN+rVV10 single point with electric field gradients (6 atoms, 2,890 k-points): 86 s on 4 vCPUs (Intel Xeon).", "r²SCAN+rVV10 single point with electric field gradients on a coarser k-mesh as a check (6 atoms, 1,352 k-points): 18 s on 4 vCPUs (Intel Xeon).", "r²SCAN+rVV10 single point (6 atoms, 600 k-points): 27 s on 4 vCPUs (AMD EPYC).", "Together these used 8.7 vCPU-minutes."]}}